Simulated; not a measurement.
{"material": "amorphous SiO₂/largely crystalline HfO₂ with an oxide layer of 75% Zr and 25% Dy", "family": "dipole layers between amorphous silica and largely crystalline hafnia", "design": {"dopant": "Dy", "codopant": "Zr", "share": 75}, "added_cations_1e14_per_cm2": {"Dy": 1.81, "Zr": 5.44}, "method": "Learned potentials made this structure. NEP89 quenched the two films, and PET-MAD relaxed them, and then, with every mass set to 25 u, melted the middle of the stack at 5000 K, held it at 3200 K for 4.5 ps, cooled it to 1400 K in 9 ps and then to 100 K, and relaxed it. r²SCAN in our DFT code at 500 eV (PAW, Γ point, dipole correction) then relaxed it for up to 12 steps, towards 0.12 eV/Å. Atoms tagged 0 stayed where the potentials put them, and those tagged 2 moved as one body. The undoped stacks' and crystalline oxides' values were calculated beforehand in our DFT code, with the same PAW files. A threshold shift is the vacuum step of a blank, which is the same stack with a layer of HfO₂, less this stack's. The learned potential is poor for open 4f shells, so it melted Y in place of Dy, and only the DFT relaxation tells the two apart. There Dy is trivalent, with its 4f electrons held in the core, so their levels are left out of the gap.", "check_against_measurements": "This method missed its check: for six elements, differences between mean shifts were 0.32 V off, where 0.25 was allowed and predicting no change gives 0.44. That supports a large change's direction, and not its size. The other quantities are unchecked. Measured with Dy alone, in other stacks: about −0.25 V from a 1 nm cap, of which an unknown share reached the interface (Van Elshocht et al., Journal of Vacuum Science and Technology B 27, 209, 2009). No measured shift was compared for Zr.", "limits": "There is no silicon channel, gate metal or fixed charge, and the layer was put at the interface by hand. The potentials have no explicit long-range electrostatics. PET-MAD's energies favour large dipoles more than r²SCAN's do, so it probably exaggerates differences between layers. The slab's free faces can set its gap. The melt's height is fixed by an assumed volume for each oxide, which the added thickness mostly repeats.", "note": "This is one small glass. Its step scatters from glass to glass by 0.6 to 1.2 V, depending on the layer, so only the mean of many is a prediction. A state's shares are as our DFT code divides it among the atoms, and another division would give other shares.", "caution": "Some of these results are doubtful; see the notes after them.", "zero_of_the_shifts": "The blank only adds HfO₂ to HfO₂, which should shift nothing, yet its vacuum step lies 0.26 ± 0.05 V from that of the stack with no layer, for an unknown cause. So the zero of these shifts is unsure by about that much, and those from the blank were mostly more negative than the measured ones. This layer's mean shift is negative from the blank and positive from the stack with no layer, so the calculation doesn't show which way it moves a threshold.", "threshold_shift_of_all_cells_V": {"mean": -0.199, "standard_error": 0.063, "cells": 128, "mean_from_the_stack_with_no_layer": 0.065}, "r2SCAN": {"vacuum_step_hafnia_less_silica_eV": -1.543, "slab_gap_eV": 4.25, "highest_filled_state_shares": {"O": 0.95, "Si": 0.02, "Hf": 0.0, "Dy": 0.02, "Zr": 0.01}, "lowest_empty_state_shares": {"O": 0.39, "Si": 0.0, "Hf": 0.6, "Dy": 0.0, "Zr": 0.0}, "threshold_shift_V": -0.027, "largest_force_left_eV_per_angstrom": 0.102, "dopants": {"Dy": {"effective_coordination_number": 5.14, "oxygen_bond_angstrom": 2.279, "share_of_its_oxygens_on_Si": 0.56, "share_of_its_oxygens_on_Hf": 0.44}, "Zr": {"effective_coordination_number": 4.87, "oxygen_bond_angstrom": 2.06, "share_of_its_oxygens_on_Si": 0.32, "share_of_its_oxygens_on_Hf": 0.71}}, "Si_O_Si_bridges": 40, "oxygens_on_one_Si": 16, "O_O_bonds": 0}, "structure_from_the_learned_potentials": {"cell_angstrom": [10.5, 10.5, 29.0], "elements": "O Si Si O O Si Si O O Si O O O O O O Si Si O O O O O Si O O O O O Si O O Si Si Si O O O O O Si O Si O O Si O Si O O O O O O Si Si Si O Si O Si O O O O O Si Si Si O O O O O O O Hf O O Hf Hf O Hf O Hf O O Hf O O O Hf O O Hf O Hf O O Hf O O O O Hf O O O Hf Hf O O O Hf O Hf O Hf O O O Hf O Hf O Hf O O O Hf O O Hf O O Hf O Hf O O O Hf O O Dy O Zr O O Zr O O O O O Zr O O O O Zr Dy Zr O O O Zr", "tags": "01110110100100100000110011110000010110001101001101000110001101001101100012212112121121211212222111121122221221122221211121122112121112212211212211111111111111111111111", "positions_angstrom": [[3.617, 1.126, 7.289], [9.812, 1.352, 11.779], [7.472, 8.778, 15.382], [8.611, 8.691, 16.619], [2.63, 7.328, 5.463], [6.63, 4.743, 10.867], [3.784, 1.27, 11.247], [6.095, 4.151, 5.7], [4.428, 2.889, 19.313], [1.507, 3.139, 6.085], [9.418, 0.23, 5.917], [2.082, 8.266, 9.977], [2.141, 4.634, 5.846], [0.182, 6.115, 5.909], [6.06, 3.363, 10.172], [10.441, 2.784, 5.753], [6.279, 2.517, 5.89], [1.749, 6.162, 6.239], [7.219, 9.412, 6.768], [8.988, 1.961, 7.839], [3.06, 10.348, 11.354], [9.956, 1.456, 10.161], [2.459, 2.173, 5.189], [8.832, 9.543, 6.869], [8.523, 2.977, 15.88], [4.484, 8.189, 11.077], [1.448, 5.13, 12.878], [2.288, 8.302, 12.642], [9.32, 8.074, 6.473], [2.61, 7.685, 8.558], [4.846, 8.746, 6.23], [6.202, 2.205, 7.489], [6.778, 5.261, 6.69], [10.421, 5.589, 12.699], [9.443, 6.507, 6.845], [7.234, 9.699, 11.915], [5.418, 1.054, 11.365], [1.699, 2.822, 7.68], [9.465, 6.393, 8.476], [7.808, 2.2, 5.438], [2.766, 8.697, 14.186], [5.834, 6.137, 10.539], [3.26, 8.761, 6.006], [8.113, 4.945, 10.295], [5.09, 1.649, 5.173], [9.194, 1.832, 6.215], [3.131, 1.721, 9.816], [2.949, 8.777, 11.268], [9.324, 9.931, 8.368], [8.632, 7.56, 10.681], [3.969, 6.852, 8.872], [2.619, 8.9, 7.484], [6.53, 4.688, 8.19], [10.336, 5.677, 11.066], [6.981, 0.658, 11.291], [3.077, 2.262, 8.316], [6.088, 8.315, 7.136], [6.265, 6.781, 6.645], [9.151, 6.168, 10.065], [7.489, 0.753, 9.747], [3.602, 1.123, 5.659], [3.334, 2.277, 12.391], [8.343, 5.433, 6.346], [1.749, 6.509, 7.846], [1.223, 3.178, 15.211], [10.079, 7.107, 13.282], [5.746, 3.326, 8.567], [8.949, 0.886, 9.039], [5.156, 7.397, 9.818], [5.972, 8.356, 8.768], [3.092, 10.142, 5.156], [4.138, 3.494, 8.417], [3.757, 8.058, 18.938], [0.312, 7.818, 21.821], [0.361, 9.569, 23.775], [9.103, 0.755, 18.039], [1.727, 9.567, 22.301], [3.581, 10.134, 14.169], [6.451, 9.576, 20.005], [6.976, 2.56, 22.319], [8.941, 8.718, 12.253], [5.565, 0.815, 21.831], [10.194, 4.323, 15.744], [6.593, 0.924, 18.073], [9.568, 4.311, 23.411], [1.308, 0.778, 18.102], [8.42, 9.565, 23.841], [0.1, 7.673, 19.729], [3.641, 0.502, 19.252], [8.087, 4.31, 22.032], [1.47, 2.444, 20.157], [6.976, 6.061, 22.319], [3.163, 9.565, 23.835], [8.422, 6.065, 23.841], [1.727, 2.566, 22.298], [1.576, 6.105, 20.151], [5.536, 7.606, 19.729], [6.533, 10.022, 15.702], [0.828, 6.014, 15.754], [6.979, 9.562, 22.314], [1.35, 9.567, 20.158], [9.943, 3.92, 17.72], [5.606, 2.561, 23.791], [5.56, 4.31, 21.833], [1.726, 6.067, 22.3], [2.842, 7.818, 22.017], [8.584, 8.851, 14.224], [8.09, 7.812, 22.027], [9.566, 7.813, 23.411], [5.788, 4.36, 19.72], [1.966, 4.26, 18.335], [5.562, 7.806, 21.832], [8.42, 2.56, 23.844], [9.568, 0.814, 23.41], [5.607, 6.059, 23.791], [5.48, 1.05, 19.716], [0.31, 4.316, 21.819], [10.484, 0.776, 19.647], [6.891, 4.319, 17.975], [8.825, 6.023, 16.13], [0.363, 2.566, 23.776], [2.686, 2.298, 18.471], [4.347, 5.802, 19.698], [4.309, 4.314, 23.413], [5.605, 9.563, 23.782], [2.508, 9.536, 18.304], [6.802, 2.596, 20.208], [2.844, 0.815, 22.015], [6.601, 7.415, 15.179], [4.309, 7.814, 23.413], [6.797, 6.076, 20.256], [3.728, 9.811, 16.826], [0.225, 4.335, 19.593], [2.84, 4.319, 22.017], [0.362, 6.065, 23.777], [7.013, 6.053, 16.747], [0.315, 0.82, 21.819], [4.31, 0.813, 23.411], [9.284, 9.284, 19.549], [9.47, 2.617, 19.734], [8.093, 0.813, 22.024], [7.781, 9.685, 18.248], [3.164, 2.566, 23.827], [3.163, 6.068, 23.832], [7.438, 3.249, 13.981], [0.302, 2.318, 12.54], [1.926, 3.304, 13.38], [1.37, 8.766, 15.048], [3.735, 4.42, 14.186], [2.865, 6.146, 18.348], [6.666, 7.703, 18.05], [6.253, 4.862, 15.234], [5.675, 2.236, 14.915], [10.057, 10.281, 12.086], [8.116, 1.668, 12.138], [8.31, 2.64, 17.934], [6.496, 4.639, 12.473], [9.475, 4.6, 13.655], [3.778, 7.52, 14.575], [4.258, 5.395, 17.064], [4.7, 0.449, 15.575], [5.124, 6.165, 13.761], [10.306, 7.594, 15.385], [3.677, 2.097, 16.654], [9.604, 6.014, 19.474], [1.282, 7.796, 18.041], [4.532, 3.766, 15.809]]}, "structure_after_r2SCAN": {"cell_angstrom": [10.5, 10.5, 29.0], "elements": "O Si Si O O Si Si O O Si O O O O O O Si Si O O O O O Si O O O O O Si O O Si Si Si O O O O O Si O Si O O Si O Si O O O O O O Si Si Si O Si O Si O O O O O Si Si Si O O O O O O O Hf O O Hf Hf O Hf O Hf O O Hf O O O Hf O O Hf O Hf O O Hf O O O O Hf O O O Hf Hf O O O Hf O Hf O Hf O O O Hf O Hf O Hf O O O Hf O O Hf O O Hf O Hf O O O Hf O O Dy O Zr O O Zr O O O O O Zr O O O O Zr Dy Zr O O O Zr", "tags": "01110110100100100000110011110000010110001101001101000110001101001101100012212112121121211212222111121122221221122221211121122112121112212211212211111111111111111111111", "positions_angstrom": [[3.617, 1.126, 7.289], [9.851, 1.242, 11.793], [7.384, 8.563, 15.287], [8.598, 8.667, 16.431], [2.63, 7.328, 5.463], [6.64, 4.708, 10.866], [3.829, 1.204, 11.216], [6.095, 4.151, 5.7], [4.855, 2.535, 19.327], [1.507, 3.139, 6.085], [9.418, 0.23, 5.917], [2.063, 8.255, 9.965], [2.141, 4.634, 5.846], [0.182, 6.115, 5.909], [6.034, 3.344, 10.174], [10.441, 2.784, 5.753], [6.279, 2.517, 5.89], [1.749, 6.162, 6.239], [7.219, 9.412, 6.768], [8.988, 1.961, 7.839], [3.076, 10.302, 11.34], [9.988, 1.36, 10.175], [2.459, 2.173, 5.189], [8.832, 9.543, 6.869], [8.701, 2.767, 15.868], [4.476, 8.145, 11.073], [1.561, 4.986, 12.758], [2.226, 8.238, 12.586], [9.32, 8.074, 6.473], [2.61, 7.685, 8.558], [4.846, 8.746, 6.23], [6.202, 2.205, 7.489], [6.778, 5.261, 6.69], [10.527, 5.442, 12.6], [9.443, 6.507, 6.845], [7.3, 9.623, 11.824], [5.455, 0.969, 11.328], [1.699, 2.822, 7.68], [9.465, 6.393, 8.476], [7.808, 2.2, 5.438], [2.69, 8.57, 14.138], [5.869, 6.114, 10.522], [3.26, 8.761, 6.006], [8.126, 4.839, 10.274], [5.09, 1.649, 5.173], [9.194, 1.832, 6.215], [3.157, 1.696, 9.811], [2.944, 8.732, 11.254], [9.324, 9.931, 8.368], [8.638, 7.42, 10.666], [3.969, 6.852, 8.872], [2.619, 8.9, 7.484], [6.53, 4.688, 8.19], [10.391, 5.512, 10.97], [7.019, 0.596, 11.256], [3.077, 2.262, 8.316], [6.088, 8.315, 7.136], [6.265, 6.781, 6.645], [9.178, 6.045, 10.034], [7.496, 0.772, 9.715], [3.602, 1.123, 5.659], [3.438, 2.198, 12.393], [8.343, 5.433, 6.346], [1.749, 6.509, 7.846], [1.338, 3.033, 15.191], [10.224, 6.98, 13.123], [5.746, 3.326, 8.567], [8.963, 0.88, 9.032], [5.169, 7.374, 9.816], [5.972, 8.356, 8.768], [3.092, 10.142, 5.156], [4.138, 3.494, 8.417], [4.234, 7.754, 18.96], [0.734, 7.459, 21.865], [0.782, 9.21, 23.82], [9.472, 0.462, 18.105], [2.148, 9.208, 22.345], [3.418, 10.047, 14.145], [6.9, 9.237, 20.089], [7.397, 2.201, 22.364], [8.96, 8.591, 12.184], [5.986, 0.456, 21.875], [10.316, 4.161, 15.729], [6.945, 0.494, 18.069], [9.989, 3.952, 23.456], [1.706, 0.436, 18.158], [8.841, 9.206, 23.885], [0.564, 7.337, 19.78], [4.062, 0.162, 19.273], [8.508, 3.951, 22.077], [1.886, 2.114, 20.203], [7.397, 5.702, 22.363], [3.584, 9.206, 23.88], [8.843, 5.706, 23.885], [2.148, 2.207, 22.342], [2.025, 5.752, 20.216], [5.974, 7.264, 19.8], [6.511, 9.874, 15.184], [0.861, 5.871, 15.6], [7.4, 9.203, 22.359], [1.784, 9.218, 20.204], [10.254, 3.681, 17.707], [6.027, 2.202, 23.836], [5.981, 3.951, 21.877], [2.147, 5.708, 22.345], [3.263, 7.459, 22.061], [8.394, 8.284, 14.058], [8.512, 7.453, 22.072], [9.987, 7.454, 23.455], [6.206, 4.001, 19.773], [2.374, 3.94, 18.348], [5.983, 7.447, 21.877], [8.842, 2.201, 23.889], [9.989, 0.455, 23.454], [6.028, 5.7, 23.836], [5.901, 0.693, 19.742], [0.732, 3.957, 21.864], [10.891, 0.444, 19.673], [7.218, 3.989, 17.999], [8.877, 5.84, 16.11], [0.784, 2.208, 23.821], [3.093, 1.961, 18.53], [4.79, 5.47, 19.75], [4.73, 3.956, 23.458], [6.026, 9.204, 23.826], [2.943, 9.194, 18.332], [7.233, 2.232, 20.224], [3.265, 0.456, 22.059], [6.48, 7.212, 15.397], [4.73, 7.455, 23.458], [7.224, 5.711, 20.304], [4.015, 9.558, 16.772], [0.628, 3.999, 19.601], [3.261, 3.96, 22.061], [0.783, 5.706, 23.822], [7.073, 5.759, 16.791], [0.736, 0.461, 21.863], [4.732, 0.454, 23.456], [9.754, 8.924, 19.515], [9.908, 2.315, 19.729], [8.514, 0.454, 22.069], [8.179, 9.356, 18.305], [3.585, 2.207, 23.872], [3.584, 5.709, 23.877], [7.561, 3.124, 13.941], [0.35, 2.209, 12.544], [1.995, 3.18, 13.351], [1.311, 8.6, 15.027], [3.81, 4.306, 14.243], [3.285, 5.843, 18.454], [7.081, 7.39, 18.134], [6.412, 4.626, 15.185], [5.754, 2.083, 14.8], [10.07, 10.182, 12.156], [8.157, 1.58, 12.127], [8.688, 2.36, 17.927], [6.544, 4.589, 12.474], [9.587, 4.483, 13.597], [3.752, 7.422, 14.477], [4.707, 5.203, 17.082], [4.726, 0.272, 15.409], [5.168, 6.029, 13.839], [10.257, 7.38, 15.199], [3.873, 1.88, 16.64], [10.052, 5.685, 19.565], [1.787, 7.411, 18.127], [4.693, 3.55, 15.772]]}, "notes_on_the_results": {"known_limit": "Where our DFT code holds a lanthanide's 4f shell in the core, it uses pslibrary's PAW files with an added f projector. That projector was set by agreement with VASP, so a repeat in VASP isn't wholly independent. "}, "run_times": ["melt and quench of 2 cells with the learned potential PET-MAD, 64 runs (167 atoms): 2,020 to 5,222 s each on 4 vCPUs (AMD EPYC, Intel Xeon).", "r²SCAN relaxation in our DFT code, 128 runs (167 atoms): 122 to 805 s each on 16 vCPUs (AMD EPYC, Intel Xeon).", "HSE06 single point in our DFT code, 4 runs (167 atoms): 458 to 646 s each on 16 vCPUs (AMD EPYC)."]}